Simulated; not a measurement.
{"material": "amorphous Ge₃₉Sb₂₈Se₂₀Te₁₃", "nominal_atomic_percent": {"Ge": 39.0, "Sb": 28.0, "Se": 20.0, "Te": 13.0}, "how_its_cells_were_made": "A learned potential (a NEP) cooled 6 melts of about 100 atoms (starting temperature 1200 K) at 0.7 K/ps, under 0.3 GPa, and another, PET-MAD, annealed them. VASP, in r²SCAN+rVV10 without spin, then relaxed each glass's atoms and volume at 0 K. The melts were cooled under a load, which was chosen to bring six trial glasses near their measured densities. So fast a quench leaves more disorder than a real glass has, and the composition may really crystallise or unmix.", "cell": "Number 6 of 6. One cell's values scatter about the glass's.", "atoms_in_the_cell": {"Ge": 39, "Sb": 28, "Se": 20, "Te": 13}, "structure": {"method": "A learned potential's quench, last relaxed in r²SCAN+rVV10 by our DFT code.", "cubic_cell_side_angstrom": 14.417, "positions_angstrom": {"Ge": [[14.33, 8.66, 11.17], [1.4, 8.81, 13.17], [2.67, 5.78, 11.21], [1.59, 10.5, 6.79], [11.42, 8.63, 5.48], [4.86, 13.55, 2.53], [11.0, 2.5, 10.52], [7.98, 10.35, 4.47], [8.61, 2.88, 13.34], [7.52, 2.04, 0.95], [7.17, 6.94, 14.22], [11.78, 9.25, 11.5], [1.33, 9.04, 2.43], [8.02, 5.22, 12.7], [12.84, 3.31, 1.88], [13.35, 3.27, 5.27], [0.6, 12.46, 9.73], [3.34, 6.1, 0.87], [12.28, 8.69, 1.83], [4.36, 10.73, 4.3], [3.31, 7.7, 2.68], [10.57, 0.18, 1.52], [1.45, 11.34, 1.47], [5.43, 8.25, 13.06], [14.19, 1.18, 2.4], [10.72, 2.4, 2.64], [0.96, 13.87, 7.69], [8.61, 8.25, 1.31], [13.69, 12.28, 0.51], [9.28, 9.5, 6.32], [7.5, 1.98, 4.44], [12.14, 11.21, 8.17], [5.01, 3.05, 12.05], [5.1, 9.27, 2.48], [12.79, 10.12, 3.98], [7.9, 1.16, 11.66], [9.57, 6.32, 11.16], [3.25, 7.18, 13.12], [11.02, 2.53, 13.02]], "Sb": [[14.07, 14.14, 12.88], [8.47, 3.8, 2.75], [5.43, 10.49, 0.14], [10.72, 6.16, 4.59], [8.83, 8.53, 9.76], [12.65, 13.41, 2.72], [1.62, 4.1, 1.05], [3.9, 14.22, 0.07], [4.94, 2.49, 0.3], [13.46, 5.37, 3.59], [7.99, 13.87, 1.73], [2.77, 11.11, 13.62], [7.16, 8.06, 3.51], [5.41, 4.9, 7.91], [11.91, 10.32, 14.18], [10.63, 6.59, 1.72], [2.5, 12.58, 3.65], [1.02, 1.68, 4.7], [8.04, 11.98, 11.05], [12.83, 4.31, 7.67], [1.39, 1.13, 0.28], [2.32, 4.01, 3.74], [5.0, 0.98, 6.8], [3.15, 6.81, 5.24], [9.13, 10.8, 0.6], [3.67, 6.99, 8.99], [0.04, 5.99, 10.7], [5.93, 8.44, 10.43]], "Se": [[8.23, 7.62, 7.39], [7.32, 13.64, 12.99], [12.86, 3.75, 13.91], [5.51, 5.73, 5.44], [11.35, 1.93, 4.92], [9.82, 11.25, 3.27], [8.58, 14.33, 4.23], [1.79, 13.53, 11.48], [5.83, 1.45, 10.45], [2.72, 3.41, 11.52], [11.39, 6.97, 12.53], [11.09, 0.21, 13.57], [12.68, 12.11, 10.34], [6.27, 11.9, 5.15], [2.96, 12.55, 7.22], [6.04, 5.11, 11.37], [0.35, 8.73, 4.56], [8.52, 9.89, 12.43], [9.62, 0.59, 10.09], [3.92, 9.27, 6.2]], "Te": [[0.78, 5.85, 7.97], [9.61, 11.64, 7.77], [12.52, 8.62, 7.92], [14.41, 7.49, 0.72], [7.49, 2.32, 7.0], [5.48, 11.18, 10.03], [5.78, 5.41, 1.45], [4.88, 1.58, 3.89], [13.47, 12.47, 6.3], [3.27, 3.07, 7.6], [9.75, 4.46, 9.33], [13.21, 1.99, 9.21], [1.7, 9.99, 9.69]]}}, "density": {"method": "The volume that VASP's r²SCAN+rVV10 gave after the learned potential's quench.", "known_error": "It was about 4% under the measured density in 32 chalcogenide glasses and films.", "g_per_cm3": 5.25}, "thermal_conductivity": {"method": "Calculated by the harmonic theory of Allen and Feldman, in r²SCAN+rVV10 without spin, by our plane-wave PAW DFT code. That relaxed the cell's atoms again at its volume, to 0.003 eV/Å, and found its force constants by perturbation theory, at 300 eV and Γ. They were interpolated to 4×4×4 wavevectors. The long-ranged forces of the Born charges are left out in this cell, where the filled and empty levels at that k-point, which may be a defect's, lie within 0.5 eV, and the levels there are smeared by 0.05 eV. A mode's diffusivity sums its couplings to the others by the heat flux, and we gave that sum's delta function a Gaussian's standard deviation of 0.38 meV, which is four spacings of the lower half of the modes. The modes have Bose–Einstein statistics, and the structure is frozen at every temperature. Anharmonicity, the long free paths of sound waves, any electrons' heat and a film's interfaces are left out.", "known_error": "It usually reads low, and it failed its check on changes. For about 35 chalcogenide glasses and films at room temperature, it gave a median of about 0.75 of the measured value, and 0.6 to 1.15 for eight in ten. Most bulk selenides read about 0.7, as did Ge₂Sb₂Te₅, the best-measured film, while one laboratory's films and two Te-rich glasses mostly read high. It followed the changes among bulk Ge–Ga–Se glasses, but among like tellurides it did worse than assuming none. Other temperatures are unchecked, and many such glasses soften or crystallise below 600 K.", "at_300_k_w_per_m_k": 0.142, "along_x_y_and_z_at_300_k_w_per_m_k": [0.151, 0.125, 0.148], "by_temperature_w_per_m_k": {"100 K": 0.13, "150 K": 0.137, "200 K": 0.14, "250 K": 0.141, "300 K": 0.142, "400 K": 0.142, "500 K": 0.143, "600 K": 0.143}}, "run_times": ["r²SCAN+rVV10 relaxation, perturbation theory and Allen–Feldman sums in our DFT code (100 atoms): 930 s on 16 vCPUs (AMD EPYC)."]}